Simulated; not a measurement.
{"material": "amorphous Ta₇₁Ni₁₈Ti₁₁", "nominal_atomic_percent": {"Ni": 18.0, "Ta": 71.0, "Ti": 11.0}, "how_its_cells_were_made": "The learned potential PET-MAD-S 1.6 cooled 6 melts of about 100 atoms (starting temperature 2600 to 2700 K) at 20 to 21 K/ps, with its pressure corrected to DFT's, to 45% of their starting temperature, and then to 300 K in a few ps. VASP, in r²SCAN at one k-point, without spin, then relaxed each glass's atoms and volume at 0 K. So fast a quench leaves more disorder than a real glass has, and the composition may really crystallise or unmix.", "cell": "Number 1 of 6. One cell's values scatter about the glass's.", "atoms_in_the_cell": {"Ni": 18, "Ta": 70, "Ti": 11}, "structure": {"method": "A learned potential's quench, relaxed in r²SCAN by VASP.", "cubic_cell_side_angstrom": 11.875, "positions_angstrom": {"Ni": [[4.9, 8.52, 1.2], [11.48, 1.72, 0.45], [5.8, 7.79, 5.49], [4.49, 5.47, 10.17], [2.63, 5.43, 1.3], [9.43, 7.23, 1.59], [6.12, 3.33, 1.73], [0.86, 9.42, 0.92], [8.16, 10.52, 0.29], [7.65, 11.67, 10.03], [11.36, 6.73, 4.72], [3.13, 7.1, 11.63], [1.44, 2.84, 3.66], [5.57, 8.02, 8.12], [7.0, 4.69, 7.23], [5.41, 2.64, 4.19], [6.23, 10.38, 2.45], [1.72, 10.74, 5.8]], "Ta": [[10.36, 2.18, 6.2], [1.37, 5.73, 3.38], [1.42, 10.57, 3.21], [1.71, 1.66, 7.03], [2.87, 7.47, 9.0], [1.57, 8.31, 4.75], [0.19, 3.78, 7.92], [5.05, 5.9, 1.48], [0.41, 8.71, 7.5], [6.32, 10.01, 6.85], [2.56, 8.01, 2.07], [8.7, 0.04, 7.56], [3.86, 6.65, 4.33], [10.58, 2.31, 2.92], [1.53, 2.16, 10.38], [9.22, 0.23, 4.58], [10.58, 10.44, 9.33], [3.83, 1.48, 9.02], [3.51, 0.35, 11.35], [8.81, 2.99, 0.77], [8.79, 9.55, 2.54], [4.74, 5.86, 7.12], [11.46, 8.17, 2.62], [7.76, 7.07, 6.93], [1.89, 5.06, 10.83], [9.35, 9.29, 6.95], [3.94, 3.25, 11.6], [4.33, 9.82, 4.33], [10.17, 9.17, 11.84], [7.92, 2.71, 3.64], [10.49, 5.1, 2.58], [0.59, 11.4, 11.42], [2.94, 4.05, 5.43], [3.86, 11.63, 6.71], [7.49, 7.65, 0.16], [7.76, 5.37, 2.21], [6.69, 4.54, 11.45], [0.14, 6.12, 9.14], [11.25, 1.27, 8.99], [8.87, 7.26, 4.29], [6.39, 7.79, 3.04], [10.94, 9.79, 4.65], [4.76, 10.41, 9.17], [7.63, 2.49, 6.46], [4.75, 2.6, 6.59], [1.82, 1.18, 1.73], [9.04, 4.69, 5.23], [11.85, 4.13, 5.11], [6.32, 1.59, 11.22], [3.59, 3.6, 2.69], [10.8, 11.39, 2.04], [1.79, 6.25, 6.57], [2.96, 4.13, 8.43], [6.2, 5.06, 4.6], [7.67, 9.3, 9.47], [7.87, 0.49, 2.0], [3.06, 9.55, 11.2], [9.78, 7.6, 9.36], [9.54, 0.61, 11.27], [11.37, 11.43, 6.82], [0.6, 8.58, 10.35], [6.25, 0.78, 8.19], [0.08, 6.55, 0.46], [3.6, 10.78, 1.79], [7.23, 6.2, 9.42], [5.27, 7.84, 10.57], [3.53, 8.75, 6.72], [5.03, 1.14, 1.93], [1.82, 11.01, 8.84], [9.34, 5.56, 11.4]], "Ti": [[7.6, 9.77, 4.76], [3.28, 0.97, 4.25], [9.42, 4.72, 8.34], [5.76, 3.54, 9.05], [5.83, 10.51, 11.84], [10.58, 6.57, 6.8], [0.8, 3.75, 1.27], [11.05, 3.58, 10.78], [6.17, 0.37, 4.8], [0.29, 0.82, 4.45], [8.46, 2.66, 9.62]]}}, "density": {"method": "The volume that VASP's r²SCAN gave after the learned potential's quench.", "known_error": "Against 31 measured amorphous metals it was 3% high on average, and its root-mean-square error in a change was 9%.", "g_per_cm3": 14.1}, "resistivity": {"method": "Calculated by the Kubo–Greenwood formula, in r²SCAN without spin, by our plane-wave PAW DFT code, at 500 eV on a shifted 3×3×3 mesh. The formula's delta function is broadened to a half-width of 0.1 eV at 1/e of its height. The conductivity is averaged over the axes. The structure is VASP's relaxed one, with no thermal motion, so the temperature enters only by the Fermi function. Spin–orbit coupling, localisation beyond the cell, and a real sample's impurities, voids and surfaces are left out.", "known_error": "It narrowly missed our bar on 93 measured amorphous metals with under 40% of Mn, Fe and Co. It was about 10% low on average, and the root-mean-square error of the logarithm was 26% (32% among films), against 53% for one constant. By a split made afterwards, the 71 that are based on transition metals give 21% against 28%, with 83% of clearly different pairs in the right order, where our bar is 85%. All ten that measure over 300 µΩ cm came out at 0.4 to 0.7 of that. Only one of the 93 held nitrogen, and none was a boride or phosphide of an early transition metal.", "at_300_k_microohm_cm": 138.0, "at_other_broadenings_microohm_cm": {"0.05 eV": 136.0, "0.2 eV": 139.0, "0.4 eV": 137.0}, "notes_on_the_results": {"cautions": ["Among the checked alloys that were calculated at 100 to 200 µΩ cm, one constant did as well as this method (22%), so a small difference from another such alloy may not be real."]}}, "density_of_states": {"method": "Our sums over the same levels, in r²SCAN without spin, by our plane-wave PAW DFT code, each broadened by exp(−x²/s²) with s = 0.15 eV, and counting both spins.", "known_error": "It wasn't checked against measurements. A measured Sommerfeld coefficient is larger than the bare one, by the electrons' coupling to vibrations and spins.", "at_the_fermi_level_per_ev_and_atom": 0.93}, "run_times": ["r²SCAN ground state and Kubo–Greenwood sums in our DFT code (99 atoms): 410 s on 16 vCPUs (AMD EPYC)."]}